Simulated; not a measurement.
{"formula": "K2PtRh2O6", "space_group": "C2/m", "property": "refractive index and optical absorption", "method": {"name": "r²SCAN by independent particles, moved to HSE06's gap, without excitons, local fields, phonons or spin–orbit coupling", "program": "dft", "known_error": "In our tests on 54 crystals with direct gaps over 1.2 eV, it missed the refractive index measured below the gap by 3% on average, while Abbe numbers were about a quarter too high, and absorption near the edge was often only half the measured."}, "notes": ["If p, d or f levels of Pt form a band edge, spin–orbit coupling mixes them, which can brighten a weak or forbidden transition, though not one that parity forbids.", "If this gap lies between the filled and the empty d levels of Pt and Rh, excitations within that shell can absorb light far below it.", "The onsets share the error of HSE06's gap. In our tests on 13 compounds of Ru, Rh or Os without moments, to which it gave under 2.3 eV, HSE06's gap was always wider than the measured one, by 0.35 eV on average.", "Coordinates of k are in the reciprocal axes of the conventional cell.", "The remaining notes are on the crystal's structure and ground state.", "In our tests on compounds of Rh, Ir, Pd, Pt or Au with oxygen or a halogen, the gap in r²SCAN was typically 30 to 50% narrower than HSE06's, which may itself be too wide."], "structure": {"cell": {"a": 5.419, "b": 9.387, "c": 6.206, "beta": 107.41}, "sites": [["K", "4g", 0, 0.1687, 0], ["Pt", "2c", 0, 0, 0.5], ["Rh", "4h", 0, 0.3336, 0.5], ["O", "4i", 0.2745, 0, 0.3337], ["O", "8j", 0.2223, 0.1655, 0.6658]], "relaxed_in": "r²SCAN", "starting_structure": "a calculated one from the Alexandria database"}, "values": {"refractive_index_at_long_wavelengths": 2.25, "electronic_permittivity": 5.06, "refractive_index_at_589_nm": 2.36, "refractive_index_at_589_nm_by_polarisation": {"perpendicular to the ab plane": 2.04, "along b": 2.5, "along a": 2.5}, "birefringence_at_long_wavelengths": 0.386, "birefringence_at_589_nm": 0.463, "abbe_number": 15, "onset_of_direct_absorption_at_1_per_μm_eV": 3.41, "onset_above_band_gap_eV": 0.23, "onset_of_direct_absorption_at_10_per_μm_eV": 3.51, "direct_absorption_at_589_nm_per_μm": 0, "efficiency_of_an_ideal_solar_cell_0.5_μm_thick_by_direct_absorption_percent": 1.5}, "ground_state": {"method": "r²SCAN", "program": "dft", "energy_above_hull_meV_per_atom": 0, "magnetic_order": "none"}, "notes_on_the_results": {"notes": ["Every transition is moved up by 1.44 eV, which makes the least direct gap 3.41 eV, as in HSE06. The band gap in HSE06 is 3.17 eV, and without phonons nothing is absorbed between the two.", "The transition across r²SCAN's least direct gap, at a point near k = (0.5, 0, −0.49), is weak: its Kane energy 2|p|²/m is 0.11 eV, as a mean over polarisations. The first transition at that point whose mean Kane energy is 1 eV or more lies 2.45 eV higher.", "Up to 10 eV, the mean ε₂, smoothed by 0.1 eV, has 5 peaks, of which the lowest in energy and the most prominent are 4.1 at 3.9 eV, 4.8 at 4.5 eV, 8.0 at 6.3 eV and 8.6 at 8.4 eV.", "Sunlight (AM1.5G) offers 1.1 mA/cm² above the band gap of 3.17 eV, of which a film 500 nm thick on a mirror, with no reflection at its front, absorbs 0.6 by direct transitions. With only the radiative loss of a perfect absorber with that gap, a film's efficiency would be 1.5%."]}, "run_times": {"this_property": ["HSE06 single point with band energies (11 atoms, 80 k-points, bands at 10 k-points): 28 s on 16 vCPUs (Intel Xeon).", "r²SCAN single point with independent-particle optics (11 atoms, 5×5×5 k-mesh, 102 bands, k·p interpolation between the k-points): 82 s on 4 vCPUs (Intel Xeon).", "r²SCAN single point with independent-particle optics (11 atoms, 5×5×5 k-mesh, 1 k-point for the optics, 32 empty bands): 23 s on 4 vCPUs (Intel Xeon).", "Together these used 14 vCPU-minutes."]}}